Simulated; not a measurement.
{"formula": "KMnBi", "space_group": "P4/nmm", "property": "Bader charges", "method": {"name": "r²SCAN+rVV10, with Bader's analysis of the density", "program": "our DFT code", "known_error": "In our tests on over 100 crystals, our DFT code's and VASP's mean charges of an element differed by 0.01 e in the median, and by about 0.3 e at most, in perchlorates, where our DFT code's match a calculation with all the electrons."}, "notes": ["A Bader charge is not an oxidation state: in a salt it's usually smaller, and in an alloy it also counts how the atoms share the space.", "Our own script averages the atoms' charges, and gives any maximum of the density on a bond between two like atoms of a non-metal or metalloid to those atoms.", "The values leave out spin–orbit coupling.", "The remaining notes are on the crystal's structure and ground state.", "The ground state's two gaps alone don't show whether spin–orbit coupling has inverted the bands.", "Without spin–orbit coupling, the gap in r²SCAN+rVV10 of a compound of Pb, Bi or Po can be far wider than the real one, as it is in PbTe and Bi₂Te₃.", "With spin–orbit coupling a gap in r²SCAN+rVV10 is usually too narrow, unless the bands are inverted, so it needn't be nearer the real one than the gap without.", "r²SCAN+rVV10 can choose the wrong magnetic order, or give one to a crystal that really has none."], "values": {"mean_charges_e": {"K": 0.74, "Mn": 0.62, "Bi": -1.36}, "mean_basin_volumes_Å3": {"K": 23.7, "Mn": 18.1, "Bi": 50.0}}, "structure": {"origin_choice": 2, "cell": {"a": 4.718, "c": 8.254}, "sites": [["K", "2c", 0.25, 0.25, 0.346], ["Mn", "2a", 0.75, 0.25, 0], ["Bi", "2c", 0.25, 0.25, 0.8011]], "relaxed_in": "r²SCAN+rVV10", "starting_structure": "a calculated one from the Materials Project"}, "ground_state": {"method": "r²SCAN+rVV10", "program": "our DFT code", "energy_above_hull_meV_per_atom": 0, "magnetic_order": "antiferromagnetic"}, "run_times": {"this_property": ["Our DFT code, r²SCAN+rVV10 single point with Bader charges (6 atoms, 192 k-points, spin-polarised): 31 s on 4 vCPUs (AMD EPYC)."]}}